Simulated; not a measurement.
{"film": "amorphous In–Ga–Zn oxide (In:Ga:Zn = 1:1:4)", "atoms_in_a_cell": {"In": 12, "Ga": 12, "Zn": 48, "O": 84}, "method": "Plane-wave PAW calculations in our DFT code, on periodic amorphous cells of about 72 metal atoms, which a learned potential quenched and r²SCAN relaxed. The other methods are single points there, and the nuclei are at rest. DD-PBE0 has 1/ε∞ of exact exchange, and HISS is a double range-separated hybrid. DD-RSH-CAM has Thomas and Fermi's range here, counting the d shells, which isn't fitted to ε(q) as the published method's is. In the gaps that share is 0.272 and that range 1.29 Å⁻¹, while for ε∞ DD-PBE0's share is 1.11 over r²SCAN's ε∞ of the cell. The structures are from the one k-point (¼, ¼, ¼), and the levels and masses from a 2×2×2 mesh that includes Γ. Permittivities are by perturbation theory, with the field on a shifted 2×2×2 mesh. The middle of the smooth cutoff is at 540 eV, or 510 in the hybrids and 570 in TASK, and the ageing's trials were at 330.", "film's_making": "The film is modelled by 6 cubic, periodic and stoichiometric cells of 156 atoms, with no surface and no hydrogen of their own. A learned potential cooled each from a melt, at 10 K/ps from 1,900 to 700 K, at no pressure. 2 more of this film's cells were dropped for beginning to crystallise. r²SCAN relaxed the cells to zero pressure, though a cube keeps a shear stress of about 1 GPa, and aged them: it put a vacancy (neutral, and +2) or a proton at each O, or a hydride beside each metal atom, relaxed, undid that and relaxed again, and kept any form that was over 0.04 eV lower with no O–O or metal–metal bond. A wider search can still find lower ones. A sputtered or ALD film isn't made so, and its structure may differ.", "definitions": "The gap is from the highest filled level to the lowest empty one. The former is a localised tail state, so it isn't a Tauc gap. An edge's zero is the electrostatic potential within 0.5 Å of the O nuclei, less the free atom's, as a mean. It depends on the PAW datasets, so only changes between films in one method mean anything. Those aren't band offsets, since the zero moves with O's neighbours, as a core level does. The mass is the mean of three at the conduction band's minimum, with no carriers. The ions' part is harmonic and at fixed strain, and one soft mode can raise it greatly, so a film's is its cells' median. A metal atom is bonded to each O within 2.65 Å for In, 2.4 for Ga and 2.5 for Zn. The number of atoms that a state is spread over is the inverse of the sum of their shares' squares. Bragg strength is the mean of the three largest |⟨exp(ik·r)⟩|², and crystal-like atoms are counted by Steinhardt's q₆, each for the more ordered of the cations and the anions. A cell that passed 0.35 or 25% was dropped.", "known_errors": "In one cell of InGaZnO₄, Γ alone gave gaps within 0.05 eV (1.1%) of this mesh's in r²SCAN, TASK, HSE06, PBE0, DD-RSH-CAM and G₀W₀, and finer meshes raised r²SCAN's ε∞ by 0.4%. G₀W₀'s gap there, at Γ, was 21% wider from HSE06 than from r²SCAN. Before any ageing, eight cells of InGaZnO₄ that were three times as large had mean gaps at Γ 11 ± 4% narrower in r²SCAN and 7 ± 2% in HSE06 than eight of this size (with standard errors). So the gap isn't converged in size, probably since a larger cell holds a deeper tail state. In r²SCAN those cells were 1.3 ± 0.8% denser, and their mean bonds 0.1 to 0.2% longer. For ten cells drawn at random across the films, r²SCAN in VASP (at 600 eV, with its own PAW datasets) gave gaps at Γ 1.2 to 2.7% narrower than our DFT code's, and pressures of 0.8 to 1.1 GPa, which our DFT code's stiffnesses turn into 0.8 to 1.2% more volume. With harder datasets, at 750 eV and Γ alone, one of them had −0.6 GPa.", "lab_check": "Against measured films, r²SCAN's densities of InGaZnO₄, In₂O₃ and Ga₂O₃ were 2.3% off and the peaks of six bond lengths 0.9% (root mean squares), within our bars of 5 and 2%. Ten measured gaps, of eight compositions from In:Ga:Zn 1:0:1 to Ga₂O₃, were compared with the nearest of ours. On average HSE06's were 21% too narrow, which misses our bar of 15%, r²SCAN's 56%, TASK's 25% and those of G₀W₀ on r²SCAN 6%, while HISS's were 8% too wide, DD-PBE0's 9% and DD-RSH-CAM's 34%. A measured gap is an extrapolated onset, which leaves out the tail states that set these. HSE06's changes with composition were off by 18% of the measured changes (0.14 eV), within our bar of 50%. With no bar set, for InGaZnO₄ and Ga₂O₃ the root of DD-PBE0's ε∞ was 3 to 5% under the refractive index at 620 to 980 nm, and that ε∞ with the ions' part was 1 and 10% over the static permittivity. The masses and edges weren't checked.", "cell": 3, "structure_in_r²SCAN": {"cube's_side_Å": 12.4607, "positions_Å": ["In 0.157 3.025 1.256", "In 3.261 9.194 7.646", "In 10.575 10.074 3.475", "In 12.371 4.638 4.169", "In 9.323 3.007 3.097", "In 0.851 2.728 7.260", "In 6.624 8.290 5.320", "In 5.928 8.988 11.988", "In 10.137 2.553 6.397", "In 2.437 8.008 0.468", "In 6.479 3.378 7.131", "In 0.953 7.706 9.660", "Ga 5.712 11.628 9.484", "Ga 4.513 6.115 1.099", "Ga 1.428 11.849 6.365", "Ga 1.345 11.017 3.191", "Ga 11.835 12.375 1.428", "Ga 3.578 3.956 9.089", "Ga 5.743 2.159 10.091", "Ga 10.591 2.409 9.470", "Ga 4.734 6.213 7.320", "Ga 1.799 1.704 4.150", "Ga 3.485 6.474 4.153", "Ga 10.545 5.840 1.739", "Zn 8.557 4.830 5.266", "Zn 8.212 4.442 10.081", "Zn 5.876 1.161 4.834", "Zn 8.144 0.320 11.097", "Zn 11.309 8.261 0.015", "Zn 8.647 12.289 5.115", "Zn 8.102 0.165 2.067", "Zn 8.081 6.428 7.466", "Zn 9.652 2.926 12.355", "Zn 0.889 0.156 9.368", "Zn 0.516 7.687 3.108", "Zn 11.246 0.358 11.152", "Zn 2.330 0.473 0.126", "Zn 0.701 10.604 11.928", "Zn 3.947 11.001 4.847", "Zn 1.105 3.016 10.764", "Zn 5.753 3.885 3.225", "Zn 7.674 5.848 0.454", "Zn 8.332 7.872 10.685", "Zn 8.440 8.299 1.787", "Zn 11.297 5.312 10.971", "Zn 10.242 7.191 8.749", "Zn 9.433 10.431 0.105", "Zn 11.533 0.948 4.394", "Zn 5.878 12.084 0.037", "Zn 6.323 8.909 8.353", "Zn 3.737 10.796 1.466", "Zn 2.808 3.919 2.420", "Zn 11.057 12.193 7.550", "Zn 12.156 9.102 6.759", "Zn 6.911 2.764 0.519", "Zn 3.200 10.485 10.768", "Zn 11.507 5.266 7.559", "Zn 3.817 3.153 0.022", "Zn 10.980 9.936 9.869", "Zn 4.680 1.200 2.291", "Zn 10.117 7.056 4.971", "Zn 3.784 6.996 10.384", "Zn 1.220 5.629 0.377", "Zn 5.878 11.546 6.562", "Zn 5.158 8.485 2.702", "Zn 7.324 6.160 3.244", "Zn 9.398 9.518 6.842", "Zn 1.591 6.425 6.325", "Zn 8.272 0.148 7.938", "Zn 3.811 1.180 7.437", "Zn 3.803 3.766 5.553", "Zn 6.731 10.674 3.300", "O 7.565 7.794 0.090", "O 9.793 1.317 8.144", "O 1.875 0.626 7.716", "O 10.079 3.898 10.470", "O 12.286 1.727 10.052", "O 5.119 10.856 11.068", "O 3.568 7.332 2.188", "O 10.760 8.935 8.192", "O 9.575 1.465 4.563", "O 7.155 8.692 3.193", "O 7.878 4.178 12.058", "O 0.218 9.598 3.360", "O 5.011 7.457 4.350", "O 2.230 2.637 5.665", "O 4.946 0.796 9.089", "O 5.254 2.919 1.473", "O 3.112 10.475 3.226", "O 9.639 1.430 10.983", "O 1.856 11.911 10.906", "O 11.326 12.002 3.119", "O 7.879 11.624 0.301", "O 11.935 1.319 6.267", "O 11.486 1.475 0.588", "O 4.915 8.028 7.200", "O 5.609 3.030 5.153", "O 1.995 2.345 0.006", "O 7.751 8.485 7.092", "O 1.677 6.789 4.377", "O 0.162 2.384 3.491", "O 0.584 7.436 1.162", "O 10.722 6.432 0.003", "O 5.839 10.283 5.053", "O 11.893 6.275 9.327", "O 2.960 8.855 9.669", "O 7.159 0.534 6.308", "O 0.988 4.648 2.319", "O 4.494 7.404 12.136", "O 5.483 9.905 1.383", "O 10.564 3.955 1.606", "O 11.571 11.697 9.462", "O 6.460 1.344 11.598", "O 6.120 5.723 1.764", "O 3.450 5.707 6.108", "O 1.190 11.984 1.555", "O 5.200 10.547 8.084", "O 6.987 3.157 9.197", "O 1.978 6.742 11.222", "O 10.045 6.340 6.858", "O 6.219 0.240 3.091", "O 12.363 10.979 6.728", "O 7.653 4.164 3.590", "O 10.556 8.938 5.269", "O 1.282 7.995 7.492", "O 3.205 4.916 0.684", "O 11.322 6.437 3.406", "O 6.394 5.524 7.124", "O 0.204 4.283 11.935", "O 3.961 5.771 8.960", "O 4.150 0.094 0.773", "O 3.036 2.031 2.886", "O 1.827 3.490 9.007", "O 4.369 3.281 10.630", "O 6.534 8.425 10.114", "O 8.823 6.362 2.015", "O 1.425 12.375 4.548", "O 2.671 10.479 6.239", "O 11.332 11.291 12.454", "O 8.639 11.266 3.439", "O 4.392 0.247 5.803", "O 9.378 11.420 6.724", "O 11.394 3.408 7.982", "O 4.367 3.131 7.612", "O 0.013 9.034 10.985", "O 7.523 11.846 9.513", "O 8.119 6.704 4.928", "O 0.443 4.850 6.214", "O 10.396 4.042 4.707", "O 8.490 1.953 1.472", "O 2.542 9.975 0.119", "O 8.611 6.345 9.444", "O 8.462 3.699 6.763", "O 3.996 4.751 3.667", "O 9.719 9.164 11.123", "O 10.124 9.229 1.572"], "greatest_shear_stress_from_being_held_cubic_GPa": 2.0}, "network_in_r²SCAN": {"percent_of_atoms_by_their_number_of_bonds": {"In": {"5": 67, "6": 33}, "Ga": {"4": 83, "5": 17}, "Zn": {"4": 83, "5": 15, "6": 2}, "O": {"3": 25, "4": 75}}, "bonds'_quartiles_Å": {"In–O": [2.11, 2.158, 2.215], "Ga–O": [1.828, 1.859, 1.889], "Zn–O": [1.951, 1.995, 2.041]}, "percent_of_linked_polyhedra_that_share": {"a corner": 86, "an edge": 14, "a face": 0}, "radius_of_a_cell's_widest_void_to_the_nuclei_Å": 2.6, "Bragg_strength": 0.26, "percent_of_crystal-like_atoms": 0, "mean_Bader_charges_e": {"In": 1.92, "Ga": 1.93, "Zn": 1.3, "O": -1.29}}, "edge_states_in_HSE06": {"highest_filled": {"atoms_that_it_is_spread_over": 14, "percent_on": {"In": 1, "Ga": 1, "Zn": 20, "O": 79}}, "lowest_empty": {"atoms_that_it_is_spread_over": 137, "percent_on": {"In": 13, "Ga": 6, "Zn": 34, "O": 47}}}, "warnings_on_these_values": ["permittivities: soft_polar_mode"], "values": {"gap, in eV": {"r²SCAN": 1.22, "TASK": 2.15, "HSE06": 2.38, "HISS": 3.27, "DD-PBE0": 3.29, "DD-RSH-CAM": 4.15, "G₀W₀ on r²SCAN": 2.86}, "valence edge against a reference at the O atoms, in eV": {"r²SCAN": -10.07, "TASK": -10.55, "HSE06": -10.93, "HISS": -11.94, "DD-PBE0": -11.51, "DD-RSH-CAM": -12.4}, "conduction edge against a reference at the O atoms, in eV": {"r²SCAN": -8.85, "TASK": -8.4, "HSE06": -8.55, "HISS": -8.67, "DD-PBE0": -8.22, "DD-RSH-CAM": -8.25}, "electron's effective mass, in m₀": {"r²SCAN": 0.219, "TASK": 0.281, "HSE06": 0.256}, "optical permittivity ε∞": {"r²SCAN": 4.21, "DD-PBE0": 3.71}, "ions' part of the static permittivity": {"r²SCAN": 8.7}, "density, in g/cm³": {"r²SCAN": 5.75}, "mean In–O bond, in Å": {"r²SCAN": 2.176}, "mean Ga–O bond, in Å": {"r²SCAN": 1.871}, "mean Zn–O bond, in Å": {"r²SCAN": 2.011}, "mean number of bonds of In": {"r²SCAN": 5.33}, "mean number of bonds of Ga": {"r²SCAN": 4.17}, "mean number of bonds of Zn": {"r²SCAN": 4.19}, "mean number of bonds of O": {"r²SCAN": 3.75}}, "ageing_in_r²SCAN": {"trials": 324, "of_which_lowered_the_cell": 0, "lower_forms_taken": 0, "each_cell's_fall_in_energy_eV": [0.0], "like_trials_afterwards_at_random_sites": 24, "falls_of_over_0.04_eV_in_those": []}, "note_on_the_runs": "A run of the ageing, or of its test, holds dozens to hundreds of relaxations, of which only the longest gives the steps and atoms below. A figure in a warning there is one run's.", "run_times": ["anneals by molecular dynamics, and relaxations with a learned potential, and not DFT, 7 runs (156 atoms): 93 to 1,214 s each on one shared H100.", "r²SCAN relaxation of the atoms and the volume, in our DFT code (156 atoms): 14 s on one H200.", "r²SCAN relaxations that age the cell, in our DFT code, 2 runs (157 atoms): 190 to 1,221 s each on one H200.", "permittivities by perturbation theory, in r²SCAN and then DD-PBE0, in our DFT code (156 atoms): 132 s on one H200.", "single points in r²SCAN, TASK, HSE06, HISS, DD-PBE0, DD-RSH-CAM, with the search for lower states, in our DFT code (156 atoms): 164 s on one H200.", "G₀W₀ on r²SCAN, in our DFT code (156 atoms): 33 s on one H200.", "effective masses by perturbation theory, in r²SCAN, TASK and HSE06, in our DFT code (156 atoms): 23 s on one H200.", "r²SCAN relaxations that test the cell's ageing, in our DFT code (155 atoms): 92 s on one H200."]}